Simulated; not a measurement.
{"formula": "SrYCuSe3", "space_group": "Cmcm", "property": "dielectric response", "method": {"name": "r²SCAN perturbation theory, at 0 K", "program": "dft", "known_error": "In our tests against measurements, in r²SCAN, electronic permittivities over 5, in transition metals' compounds, were typically 16% too high (12 crystals), and static ones under 20 in those compounds were 13% off (10, mostly measured at room temperature)."}, "notes": ["In our tests on crystals that have gaps under 1.5 eV and no Pb or Bi, the electronic permittivity was up to 40% off.", "Our six compounds of Cu had electronic permittivities 15 to 38% too high.", "The indices and the reflectance, at normal incidence, hold well below the gap and above the vibrations, and the polarisability is by Clausius and Mossotti's relation. A single permittivity is a mean over directions, and the single index and the reflectance follow from the mean electronic permittivity. The principal indices are listed lowest first, and the birefringence is their spread.", "Tensors have x along a and y in the plane of a and b, and a Born tensor is that of the atom at its site's listed position, with a row for each direction of the field. An element's sites are numbered in the structure's order.", "The listed frequencies are harmonic, at Γ and transverse, with each degenerate set given once. Stability away from Γ wasn't calculated.", "The remaining notes are on the crystal's structure and ground state.", "r²SCAN puts Cu's and Ag's filled d levels too high, so such a compound's gap is typically 0.6 to 1.1 eV too narrow, and can close."], "caution": "Some of these results are doubtful; see the notes after them.", "structure": {"cell": {"a": 4.088, "b": 13.546, "c": 10.622}, "sites": [["Sr", "4c", 0, 0.2487, 0.25], ["Y", "4a", 0, 0, 0], ["Cu", "4c", 0, 0.5284, 0.25], ["Se", "4c", 0, 0.9222, 0.25], ["Se", "8f", 0, 0.3616, 0.5677]], "relaxed_in": "r²SCAN", "starting_structure": "a calculated one, made by putting other elements into a structure from the Materials Project or the Crystallography Open Database and relaxing it with the learned potential PET-OMat"}, "values": {"static_permittivity": 15.2, "electronic_permittivity": 6.69, "ionic_permittivity": 8.5, "refractive_index": 2.59, "principal_refractive_indices": [2.469, 2.643, 2.645], "birefringence": 0.175, "reflectance_below_the_gap": 0.196, "electronic_polarisability_Å3_per_formula_unit": 23.0, "static_permittivity_tensor": [[14.7, 0, 0], [0, 12.5, 0], [0, 0, 18.3]], "electronic_permittivity_tensor": [[6.99, 0, 0], [0, 6.1, 0], [0, 0, 7.0]], "born_charges_e": [{"site": "Sr", "mean": 2.82, "tensor": [[2.6, 0, 0], [0, 3.38, 0], [0, 0, 2.49]]}, {"site": "Y", "mean": 3.73, "tensor": [[4.34, 0, 0], [0, 2.34, 0.3], [0, 0.38, 4.5]]}, {"site": "Cu", "mean": 0.44, "tensor": [[0.51, 0, 0], [0, 0.46, 0], [0, 0, 0.34]]}, {"site": "Se1", "mean": -2.32, "tensor": [[-2.07, 0, 0], [0, -1.92, 0], [0, 0, -2.99]]}, {"site": "Se2", "mean": -2.33, "tensor": [[-2.7, 0, 0], [0, -2.13, 0.27], [0, 0.4, -2.17]]}], "infrared_active_frequencies_cm-1": [48, 73, 93, 94, 102, 104, 120, 142, 152, 155, 159, 168, 184, 193, 199, 209], "permittivity_that_each_adds": [0.96, 0.03, 0.54, 0.43, 0.61, 0.06, 1.15, 0.04, 1.93, 0.57, 1.14, 0.16, 0.39, 0.12, 0.22, 0.13], "other_optical_frequencies_cm-1": [60, 64, 67, 67, 92, 93, 107, 131, 139, 148, 149, 154, 162, 167, 181, 182, 184], "highest_polar_longitudinal_frequency_cm-1": 230}, "ground_state": {"method": "r²SCAN", "program": "dft", "energy_above_hull_meV_per_atom": 0, "magnetic_order": "none"}, "notes_on_the_results": {"notes": ["The k-mesh may be coarse for the vibrations. It wasn't refined further, since a small error in their forces would change the static permittivity by under 4%.", "Of the 8.50 that the ions add to the mean permittivity, 1.93 comes from the vibration at 152 cm⁻¹ (kinetic energy 50% Se and 45% Y), 1.15 from that at 120 cm⁻¹ (59% Sr and 31% Se) and 1.14 from that at 159 cm⁻¹ (39% Se, 35% Cu and 26% Y). The lowest vibration that adds 0.1 or more is at 48 cm⁻¹ (37% Sr, 36% Se and 23% Y), and adds 0.96. The polar vibrations' mean frequency, weighted by what each adds and taken over inverse squares, is 99 cm⁻¹.", "The lowest optical vibration's kinetic energy is 37% Sr, 36% Se and 23% Y, and the highest one's 65% Y and 34% Se.", "The structure's symmetry forbids piezoelectricity."]}, "run_times": {"this_property": ["r²SCAN DFPT Γ-point phonons, permittivity and Born charges with their ground state (12 atoms, 81 k-points, further k-points of its own for the field's response): 93 s on 16 vCPUs (AMD EPYC)."]}}